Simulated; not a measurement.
{"formula": "Ag3PoF7", "space_group": "Cm", "property": "electric field gradients and quadrupole couplings", "method": {"name": "r²SCAN", "program": "dft", "known_error": "In our tests on 74 crystals, 83 quadrupole couplings of various elements lay typically 10% from the measured ones, and within 25% four times in five, though small ones can be far off."}, "notes": ["The gradients are for atoms at rest. Vzz is the tensor's principal value of largest size. A site's number counts its element's sites in the structure's order.", "Spin–orbit coupling is left out, which can move the gradients at and beside Po. In our tests it moved some heavy elements' by next to nothing, and Bi's in Bi₂Se₃ by over half.", "We haven't compared a gradient at Po with measurement, so the known error doesn't cover it.", "The remaining notes are on the crystal's structure and ground state.", "Nearly all the compounds of Po from which the hull is built are copies of like elements' compounds, so a missing competing phase is likelier than usual.", "Without spin–orbit coupling, the gap in r²SCAN of a compound of Pb, Bi or Po can be far wider than the real one, as it is in PbTe and Bi₂Te₃.", "With spin–orbit coupling a gap in r²SCAN is usually too narrow, so it needn't be nearer the real one than the gap without."], "caution": "Some of these results are doubtful; see the notes after them.", "structure": {"cell": {"a": 7.769, "b": 7.873, "c": 6.412, "beta": 119.89}, "sites": [["Ag", "2a", 0, 0, 0], ["Ag", "4b", -0.0246, 0.2131, 0.3699], ["Po", "2a", 0.4283, 0, 0.871], ["F", "2a", 0.0941, 0, 0.6894], ["F", "2a", 0.3548, 0, 0.1741], ["F", "2a", 0.6621, 0, 0.7876], ["F", "4b", 0.1233, 0.3017, 0.1154], ["F", "4b", 0.3324, 0.204, 0.6157]], "relaxed_in": "r²SCAN", "starting_structure": "a guess, made by putting other elements into another crystal's structure, with its cell estimated from like compounds, by learned potentials and a fit to DFT's volumes"}, "values": {"sites": {"Ag1": {"Vzz_1e21_V_per_m2": -6.68, "asymmetry": 0.81, "Vzz_axis": "towards a neighbouring F"}, "Ag2": {"Vzz_1e21_V_per_m2": 9.22, "asymmetry": 0.19, "Vzz_axis": "at 73° to its shortest bond (to F)"}, "Po": {"Vzz_1e21_V_per_m2": -6.09, "asymmetry": 0.09}, "F1": {"Vzz_1e21_V_per_m2": 4.5, "asymmetry": 0.78}, "F2": {"Vzz_1e21_V_per_m2": 3.93, "asymmetry": 0.36}, "F3": {"Vzz_1e21_V_per_m2": 11.0, "asymmetry": 0.36}, "F4": {"Vzz_1e21_V_per_m2": 6.3, "asymmetry": 0.99}, "F5": {"Vzz_1e21_V_per_m2": 8.02, "asymmetry": 0.2}}}, "ground_state": {"method": "r²SCAN", "program": "dft", "energy_above_hull_meV_per_atom": 0, "magnetic_order": "none"}, "notes_on_the_results": {"notes": ["By Löwdin's projections, Ag1's d orbitals hold 9.92 electrons, and dxy + dx²−y² − (dxz + dyz)/2 − dz² is +0.02, with z along the axis of Vzz; Ag2's d orbitals hold 9.93 electrons, and dxy + dx²−y² − (dxz + dyz)/2 − dz² is +0.03, with z along the axis of Vzz. These counts move charge from anions to cations, so they compare only between sites with like neighbours, and to about 0.03 electron. A positive imbalance makes Vzz more positive, but uneven p orbitals, which aren't counted, often outweigh it.", "Where the asymmetry is near 1, Vzz's sign and axis say little.", "The remaining notes are on the crystal's structure and ground state.", "The crystal's relaxation moved far from the starting structure."]}, "run_times": {"this_property": ["r²SCAN single point with electric field gradients (11 atoms, 245 k-points): 47 s on 4 vCPUs (Intel Xeon).", "r²SCAN single point (11 atoms, 245 k-points): 78 s on 4 vCPUs (Intel Xeon).", "Together these used 8.3 vCPU-minutes."]}}